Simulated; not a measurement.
{"formula": "Cs4(SH)2Se", "space_group": "I4/mmm", "property": "orbital make-up of the electronic states", "method": {"name": "r²SCAN+rVV10, with Löwdin's projections of the states", "program": "our DFT code", "known_error": "In our tests on 61 crystals, our DFT code and VASP agreed within 0.05 eV on a centre and 1 point on a share nine times in ten, but another choice of orbitals often changes a share by 10 to 60% of itself, and typically moves a centre by 0.1 eV, or by 0.3 for an early metal's d and 0.7 for a metal's p."}, "notes": ["Our DFT code projects the states on free atoms' orbitals, made orthogonal by Löwdin's method, and our own script averages over energy, so counts and shares are approximate.", "A shell's centre is the mean energy of the middle 80% of its filled states, over all its element's atoms, and its marks are the means around their 10% and 90% points. Its count includes its share of the bonds, so a formally empty shell has one too.", "Energies are from the valence-band top, and states are counted down to −12 eV, or −17 for Cs 5p, Se 4p and S 3p. A shell may have gaps between its marks, so its centre is a mean and needn't be a level. Weight in a distant band can pull a mark far out, and the centre too.", "The shares of the highest filled and the lowest empty state are means over any states that are degenerate with them. Those within 0.3 eV can differ, since a flatter band nearby can outweigh that state.", "The empty d shell of Cs isn't projected on, so the other atoms' shares take in part of that weight.", "These states are calculated without spin–orbit coupling, which would split Cs 5p and Se 4p.", "The remaining notes are on the crystal's structure and ground state.", "The gap in r²SCAN+rVV10 is typically 20 to 30% too narrow, by our tests."], "caution": "Some of these results are doubtful; see the notes after them.", "structure": {"cell": {"a": 6.15, "c": 15.888}, "sites": [["Cs", "8g", 0, 0.5, 0.1301], ["H", "4e", 0, 0, 0.1753], ["Se", "2a", 0, 0, 0], ["S", "4e", 0, 0, 0.2612]], "relaxed_in": "r²SCAN+rVV10", "starting_structure": "a calculated one from the Alexandria database"}, "values": {"filled_shells": {"Cs 5p": {"electrons_per_atom": 6.0, "centre_eV": -8.44, "lower_mark_eV": -8.9, "upper_mark_eV": -8.0}, "H 1s": {"electrons_per_atom": 0.5, "centre_eV": -4.73, "lower_mark_eV": -5.8, "upper_mark_eV": -4.6}, "Se 4p": {"electrons_per_atom": 5.4, "centre_eV": -0.19, "lower_mark_eV": -0.4, "upper_mark_eV": -0.1}, "S 3p": {"electrons_per_atom": 5.0, "centre_eV": -1.96, "lower_mark_eV": -4.9, "upper_mark_eV": -0.9}}, "shares_within_0.3_eV_of_the_valence_band_top_percent": {"Se 4p": 86, "S 3p": 5, "the rest": 9}, "shares_within_0.3_eV_of_the_conduction_band_bottom_percent": {"H 1s": 6, "Se 4p": 2, "S 3p": 2, "the rest": 91}, "shares_of_the_highest_filled_state_percent": {"Se 4p": 88, "S 3p": 6, "H 1s": 1, "the rest": 5}, "shares_of_the_lowest_empty_state_percent": {"S 3p": 1, "H 1s": 1, "the rest": 98}}, "ground_state": {"method": "r²SCAN+rVV10", "program": "our DFT code", "energy_above_hull_meV_per_atom": 29, "magnetic_order": "none"}, "notes_on_the_results": {"notes": ["The highest energy at which Cs 5p holds most of the states is −7.86 eV, and the next band begins 2.85 eV above that.", "The rest of the states lies in shells that aren't named, such as most elements' outer s, or in no orbital, as between the atoms. At the conduction-band bottom it is so large that the named shells are a poor description. Most metals' empty p shells aren't projected on, so their neighbours' counts and shares take in part of that weight."]}, "run_times": {"this_property": ["Our DFT code, r²SCAN+rVV10 single point with density of states (9 atoms, 5×5×5 k-mesh, 10×10×10 k-mesh for the density of states): 14 s on 16 vCPUs (Intel Xeon)."]}}